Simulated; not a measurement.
{"formula": "ZrPd2Au6", "space_group": "C2/m", "property": "Mössbauer parameters", "of": {"nucleus": "197Au"}, "method": {"name": "r²SCAN", "program": "dft", "known_error": "Those of linear gold(I) were 11 to 38% too small, and those of square-planar gold(III) up to 1.9 mm/s off, most of all where the measured one is near zero."}, "notes": ["Spin–orbit coupling is left out, which can move the gradients at and beside Au. In our tests it moved some heavy elements' by next to nothing, and Bi's in Bi₂Se₃ by over half."], "values": {"sites": {"Au1": {"isomer_shift_mm_per_s": null, "quadrupole_splitting_mm_per_s": 0.69, "Vzz_1e21_V_per_m2": 6.29, "asymmetry": 0.49, "Vzz_axis": "along its bonds to Au and Zr"}, "Au2": {"isomer_shift_mm_per_s": null, "quadrupole_splitting_mm_per_s": 0.59, "Vzz_1e21_V_per_m2": 5.36, "asymmetry": 0.47, "Vzz_axis": "along its bonds to Pd and Zr"}, "Au3": {"isomer_shift_mm_per_s": null, "quadrupole_splitting_mm_per_s": -1.48, "Vzz_1e21_V_per_m2": -13.5, "asymmetry": 0.45, "Vzz_axis": "at 45° to its shortest bond (to Au)"}}}, "structure": {"cell": {"a": 12.476, "b": 4.008, "c": 6.553, "beta": 108.71}, "sites": [["Zr", "2a", 0, 0, 0], ["Pd", "4i", 0.4496, 0, 0.6774], ["Au", "4i", 0.109, 0, 0.6682], ["Au", "4i", 0.2212, 0, 0.3369], ["Au", "4i", 0.3345, 0, 0.992]], "relaxed_in": "r²SCAN", "starting_structure": "a calculated one from the Alexandria database"}, "ground_state": {"method": "r²SCAN", "program": "dft", "energy_above_hull_meV_per_atom": 12, "magnetic_order": "none"}, "notes_on_the_results": {"notes": ["The parameters are for atoms at rest. Velocities are for the γ ray of 77.3 keV. The splitting has the sign of eQVzz, for the ground level's tabulated quadrupole moment Q of +547 mb (Stone, IAEA, INDC(NDS)-0833, 2021). A site's number counts its element's sites in the structure's order.", "At Au1 the isomer shift comes out as +0.72 mm/s.", "At Au2 the isomer shift comes out as +0.72 mm/s.", "At Au3 the isomer shift comes out as +1.78 mm/s.", "By Löwdin's projections in the DFT code, Au1's d orbitals hold 9.72 electrons, and dxy + dx²−y² − (dxz + dyz)/2 − dz² is +0.05, with z along the axis of Vzz; Au2's d orbitals hold 9.71 electrons, and dxy + dx²−y² − (dxz + dyz)/2 − dz² is +0.05, with z along the axis of Vzz; Au3's d orbitals hold 9.68 electrons, and dxy + dx²−y² − (dxz + dyz)/2 − dz² is −0.04, with z along the axis of Vzz. These counts move charge from anions to cations, so they compare only between sites with like neighbours, and to about 0.03 electron. A positive imbalance makes Vzz more positive, but uneven p orbitals, which aren't counted, often outweigh it.", "The isomer shift is against a source in Pt, from the density at the nucleus by a straight line that is fitted to the measured shifts of 12 sites. It misses those by nearly a fifth of their range, so the shift isn't given as a value."]}, "run_times": {"this_property": ["r²SCAN single point with electric field gradients (9 atoms, 2,640 k-points): 26 s on 16 vCPUs (AMD EPYC).", "r²SCAN single point with electric field gradients on a coarser k-mesh as a check (9 atoms, 1,250 k-points): 1.7 min on 4 vCPUs (Intel Xeon).", "r²SCAN single point (9 atoms, 576 k-points): 18 s on 16 vCPUs (AMD EPYC).", "Together these used 18 vCPU-minutes."]}}